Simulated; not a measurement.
{"material": "amorphous Lu₀.₇Si₀.₃O₁.₆₅ on InGaAs₂", "family": "amorphous insulators on silicon, germanium and other cubic channels", "design": {"channel": "InGaAs2", "host": "Lu", "guest": "Si", "share": 0.3, "nitrogen": 0}, "what": "one cell of amorphous Lu₀.₇Si₀.₃O₁.₆₅", "formula": "Lu28O66Si12", "method": "Quenched from the melt with the learned potential PET-MAD, which also gave the vibrations, and relaxed with its cell in r²SCAN (our DFT code). The gap with vibrations is from one snapshot, so its difference from the gap at rest is noisy. A gap is at Γ. It passes over one filled level for every 20 anions, and up to as many empty ones that are spread over fewer than ten atoms. The optical permittivity is from r²SCAN in VASP.", "check_against_measurements": {"summary": "This method failed its check, against internal photoemission from one group on 12 channels and photoemission from seven groups on silicon. Between channels, a change in the insulator's conduction edge over the channel's valence edge was 0.68 eV off (root mean square), where 0.5 was allowed and predicting no change gives 0.70. A change of insulator was 0.69 eV off for electrons, against 0.64, and 0.87 for holes, against 0.92. Without silica, both were about twice as far off as predicting no change. Against internal photoemission, the conduction edges of insulators other than silica lay 0.5 eV too low on silicon, on average, and 0.5 eV too high on germanium. Barriers for holes were 0.7 eV too high on average, and Al₂O₃'s and HfO₂'s on silicon 0.9 to 2.3 eV too high. Nine of the alloy channels weren't compared, SiGe among them. The channel's gap, which the barrier for electrons subtracts, is unchecked, as are the density, the permittivity and the bonds.", "properties": {}}, "caveats": ["By our own rule, a cell is partly crystallised if its cations' strongest Bragg peak is over half a perfect crystal's. Glassy ones have 0.15 to 0.4 of it, and some lie between.", "The hybrid's gaps of these glasses can miss those of real films by about 2 eV either way. Silica's is 9.9 eV against a measured 8.9 (Afanas'ev and Stesmans, 2000)."], "quench_ps": 14.1, "partly_crystallised": false, "density_g_cm3": 7.511, "optical_permittivity_zz": 3.286, "gap_ev": {"r2scan": 4.382, "hse06": 5.561, "dielectric_dependent_pbe0": 6.826, "dielectric_dependent_pbe0_with_vibrations": 6.661}, "cations": {"Lu": {"anions_around": 6.5, "median_bond_angstrom": 2.267}, "Si": {"anions_around": 4.0, "median_bond_angstrom": 1.624}}, "largest_force_left_ev_angstrom": 0.053, "structure_from_learned_potential": {"lattice_angstrom": [[11.177, 0.0, 0.0], [0.0, 11.177, 0.0], [0.0, 0.0, 11.177]], "sites_fractional": [["O", 0.186, 0.9551, 0.6482], ["Si", 0.0466, 0.9889, 0.6233], ["O", 0.4365, 0.0421, 0.3235], ["O", 0.8391, 0.325, 0.939], ["Lu", 0.3956, 0.0044, 0.9449], ["Lu", 0.1602, 0.2575, 0.5514], ["Lu", 0.3315, 0.0018, 0.511], ["Lu", 0.1778, 0.848, 0.1289], ["Lu", 0.242, 0.667, 0.4385], ["Lu", 0.7814, 0.5034, 0.1952], ["O", 0.6102, 0.8158, 0.0565], ["O", 0.7074, 0.6667, 0.7945], ["O", 0.1582, 0.7994, 0.3134], ["O", 0.1976, 0.111, 0.4111], ["O", 0.9492, 0.5927, 0.1397], ["O", 0.3171, 0.8522, 0.8529], ["O", 0.4864, 0.0862, 0.7808], ["Lu", 0.36, 0.4329, 0.6631], ["O", 0.1266, 0.0273, 0.1897], ["O", 0.0559, 0.2375, 0.8989], ["O", 0.0211, 0.6877, 0.7706], ["O", 0.0227, 0.1305, 0.6024], ["O", 0.0596, 0.658, 0.5049], ["Lu", 0.0268, 0.0155, 0.3476], ["O", 0.2573, 0.5962, 0.6287], ["O", 0.5567, 0.0346, 0.0823], ["O", 0.9023, 0.158, 0.3348], ["O", 0.5367, 0.8103, 0.7084], ["O", 0.6883, 0.2162, 0.2402], ["O", 0.6591, 0.397, 0.8061], ["O", 0.8282, 0.7577, 0.426], ["O", 0.2476, 0.4772, 0.0475], ["Lu", 0.5646, 0.5378, 0.8996], ["Si", 0.8349, 0.2084, 0.2176], ["Si", 0.7254, 0.2792, 0.8613], ["Si", 0.8826, 0.4699, 0.4879], ["O", 0.2813, 0.3829, 0.4781], ["O", 0.0003, 0.9166, 0.5061], ["O", 0.9375, 0.3775, 0.7366], ["Si", 0.7267, 0.7335, 0.0704], ["O", 0.5071, 0.3803, 0.5224], ["Lu", 0.0011, 0.6796, 0.3181], ["Si", 0.9681, 0.3504, 0.8739], ["O", 0.0249, 0.4655, 0.9429], ["O", 0.5947, 0.5276, 0.2579], ["O", 0.5283, 0.0046, 0.5368], ["O", 0.8791, 0.5249, 0.3564], ["Lu", 0.6647, 0.5026, 0.6306], ["Lu", 0.6209, 0.0996, 0.3904], ["O", 0.5143, 0.4198, 0.0445], ["Si", 0.3726, 0.1729, 0.7567], ["Lu", 0.5656, 0.8191, 0.5103], ["Lu", 0.0704, 0.5262, 0.6628], ["O", 0.7351, 0.8472, 0.6303], ["O", 0.8566, 0.1103, 0.1061], ["Lu", 0.9541, 0.6477, 0.9512], ["Si", 0.6734, 0.8008, 0.7564], ["O", 0.4163, 0.3231, 0.2872], ["Lu", 0.4026, 0.493, 0.175], ["O", 0.3354, 0.9423, 0.117], ["O", 0.4989, 0.5572, 0.715], ["Lu", 0.5451, 0.2342, 0.099], ["Si", 0.2733, 0.6185, 0.0014], ["O", 0.7187, 0.5942, 0.0271], ["O", 0.6548, 0.1924, 0.9523], ["O", 0.6105, 0.6225, 0.4888], ["Lu", 0.3732, 0.7198, 0.7237], ["Lu", 0.7224, 0.9934, 0.0088], ["O", 0.3973, 0.3083, 0.8075], ["O", 0.3683, 0.8029, 0.5294], ["Lu", 0.0738, 0.4383, 0.1575], ["O", 0.1487, 0.6958, 0.9871], ["O", 0.347, 0.6735, 0.1149], ["Lu", 0.915, 0.7645, 0.6011], ["Lu", 0.1284, 0.8533, 0.8233], ["Si", 0.792, 0.8315, 0.3099], ["Lu", 0.8637, 0.2376, 0.5972], ["Lu", 0.4953, 0.8928, 0.2014], ["Lu", 0.2828, 0.1321, 0.2255], ["O", 0.1828, 0.3731, 0.7087], ["O", 0.3622, 0.6017, 0.8886], ["O", 0.7629, 0.1894, 0.7536], ["O", 0.8606, 0.5676, 0.5961], ["Lu", 0.6496, 0.0434, 0.6844], ["O", 0.0028, 0.3882, 0.5132], ["O", 0.149, 0.2584, 0.1233], ["Lu", 0.0377, 0.1085, 0.0412], ["O", 0.3304, 0.1725, 0.6179], ["O", 0.4087, 0.5413, 0.3784], ["O", 0.5057, 0.7449, 0.3284], ["O", 0.6781, 0.924, 0.3261], ["Lu", 0.2438, 0.2962, 0.9446], ["O", 0.0813, 0.9364, 0.9796], ["O", 0.7681, 0.3814, 0.5111], ["O", 0.3682, 0.1883, 0.0555], ["O", 0.7489, 0.7219, 0.2169], ["Si", 0.5434, 0.6103, 0.363], ["O", 0.8367, 0.8014, 0.0064], ["O", 0.6911, 0.9214, 0.838], ["Si", 0.4101, 0.3904, 0.4167], ["O", 0.7375, 0.1152, 0.5321], ["O", 0.9709, 0.9269, 0.7292], ["O", 0.1525, 0.549, 0.2895], ["O", 0.2708, 0.1214, 0.8491], ["O", 0.8867, 0.341, 0.1824], ["O", 0.9153, 0.8808, 0.2544]]}, "structure_after_r2scan": {"lattice_angstrom": [[11.209, 0.382, -0.225], [0.382, 10.952, -0.183], [-0.225, -0.183, 11.352]], "sites_fractional": [["O", 0.1969, 0.9497, 0.6378], ["Si", 0.0596, 0.9997, 0.6146], ["O", 0.4313, 0.0417, 0.3271], ["O", 0.8664, 0.275, 0.9347], ["Lu", 0.4089, 0.992, 0.9494], ["Lu", 0.1617, 0.2656, 0.5429], ["Lu", 0.3408, 0.0015, 0.5044], ["Lu", 0.1839, 0.8484, 0.117], ["Lu", 0.258, 0.6817, 0.4501], ["Lu", 0.7803, 0.5117, 0.2021], ["O", 0.569, 0.793, 0.0442], ["O", 0.7589, 0.6728, 0.8112], ["O", 0.1713, 0.7954, 0.3017], ["O", 0.1937, 0.1125, 0.4051], ["O", 0.9436, 0.6003, 0.135], ["O", 0.3187, 0.8435, 0.8578], ["O", 0.4941, 0.0689, 0.7822], ["Lu", 0.3602, 0.4356, 0.6773], ["O", 0.1186, 0.0304, 0.18], ["O", 0.0734, 0.2438, 0.8767], ["O", 0.0154, 0.7027, 0.7619], ["O", 0.0342, 0.1465, 0.6049], ["O", 0.0699, 0.6714, 0.4927], ["Lu", 0.0261, 0.0168, 0.3353], ["O", 0.2638, 0.609, 0.6288], ["O", 0.5564, 0.0321, 0.0862], ["O", 0.9019, 0.1733, 0.3538], ["O", 0.5608, 0.7908, 0.7254], ["O", 0.6865, 0.2221, 0.2436], ["O", 0.6745, 0.4062, 0.8456], ["O", 0.771, 0.7949, 0.4395], ["O", 0.2244, 0.4768, 0.0282], ["Lu", 0.541, 0.5273, 0.9258], ["Si", 0.8323, 0.2129, 0.2314], ["Si", 0.7316, 0.27, 0.8731], ["Si", 0.8835, 0.4849, 0.4869], ["O", 0.302, 0.3798, 0.4918], ["O", 0.005, 0.9317, 0.4966], ["O", 0.9049, 0.3822, 0.7327], ["Si", 0.6991, 0.7291, 0.0724], ["O", 0.5267, 0.2973, 0.465], ["Lu", 0.0213, 0.6752, 0.3029], ["Si", 0.9643, 0.3464, 0.8593], ["O", 0.9922, 0.4698, 0.9361], ["O", 0.6109, 0.5087, 0.2771], ["O", 0.5368, 0.9964, 0.535], ["O", 0.8826, 0.5466, 0.3603], ["Lu", 0.7062, 0.5163, 0.6776], ["Lu", 0.6072, 0.12, 0.3989], ["O", 0.4772, 0.4215, 0.0559], ["Si", 0.377, 0.1593, 0.7568], ["Lu", 0.5883, 0.8047, 0.5249], ["Lu", 0.0782, 0.5487, 0.6504], ["O", 0.746, 0.8527, 0.6536], ["O", 0.8658, 0.104, 0.1297], ["Lu", 0.9342, 0.661, 0.9375], ["Si", 0.6961, 0.8054, 0.7774], ["O", 0.3841, 0.3159, 0.2708], ["Lu", 0.3521, 0.5004, 0.1867], ["O", 0.3371, 0.9431, 0.1179], ["O", 0.5146, 0.546, 0.7295], ["Lu", 0.5367, 0.2388, 0.1059], ["Si", 0.256, 0.6124, 0.9805], ["O", 0.7011, 0.5849, 0.0338], ["O", 0.6626, 0.1955, 0.9667], ["O", 0.6089, 0.6012, 0.5114], ["Lu", 0.3888, 0.7239, 0.7244], ["Lu", 0.728, 0.0006, 0.0326], ["O", 0.4, 0.2984, 0.8087], ["O", 0.3813, 0.801, 0.5385], ["Lu", 0.062, 0.436, 0.1322], ["O", 0.133, 0.701, 0.9693], ["O", 0.3281, 0.6717, 0.0945], ["Lu", 0.9178, 0.7888, 0.5867], ["Lu", 0.1279, 0.8563, 0.8188], ["Si", 0.7779, 0.8387, 0.3072], ["Lu", 0.8571, 0.2352, 0.5873], ["Lu", 0.5014, 0.8907, 0.211], ["Lu", 0.2785, 0.1283, 0.2174], ["O", 0.1828, 0.3887, 0.7033], ["O", 0.3408, 0.5841, 0.8694], ["O", 0.748, 0.1985, 0.747], ["O", 0.8725, 0.5911, 0.5926], ["Lu", 0.6568, 0.043, 0.6851], ["O", 0.0094, 0.4025, 0.5114], ["O", 0.1452, 0.2559, 0.1072], ["Lu", 0.0256, 0.124, 0.0286], ["O", 0.331, 0.1653, 0.62], ["O", 0.4173, 0.5258, 0.3857], ["O", 0.5129, 0.7339, 0.3422], ["O", 0.6821, 0.9532, 0.2806], ["Lu", 0.2504, 0.2887, 0.9399], ["O", 0.0703, 0.9434, 0.9708], ["O", 0.7747, 0.401, 0.5172], ["O", 0.3674, 0.1786, 0.0536], ["O", 0.7274, 0.7265, 0.2178], ["Si", 0.5513, 0.5921, 0.3785], ["O", 0.8073, 0.8025, 0.0249], ["O", 0.7014, 0.9319, 0.8551], ["Si", 0.4126, 0.3665, 0.4056], ["O", 0.7393, 0.1065, 0.5316], ["O", 0.9807, 0.9452, 0.7144], ["O", 0.1699, 0.5327, 0.2628], ["O", 0.2803, 0.1103, 0.8438], ["O", 0.8835, 0.3399, 0.1856], ["O", 0.915, 0.8565, 0.2756]]}, "run_times": ["r²SCAN and HSE06 on the channel's crystal in our DFT code (8 atoms): 279 s on 16 vCPUs (AMD EPYC).", "melt, quench and vibrations of the glass with PET-MAD, 6 runs (106 atoms): 915 to 2,769 s each on 4 vCPUs (AMD EPYC, Intel Xeon).", "r²SCAN relaxation of the glass in our DFT code, 6 runs (106 atoms): 252 to 762 s each on 16 vCPUs (AMD EPYC, Intel Xeon).", "levels of the glass in our DFT code, once with HSE06 and twice with dielectric-dependent PBE0, 6 runs (106 atoms): 599 to 794 s each on 16 vCPUs (Intel Xeon).", "melt and quench of the insulator on the channel with PET-MAD, 10 runs (243 atoms): 1,129 to 1,795 s each on 16 vCPUs (AMD EPYC).", "r²SCAN relaxation of the stack in our DFT code, 10 runs (243 atoms): 319 to 758 s each on 16 vCPUs (AMD EPYC, Intel Xeon)."]}